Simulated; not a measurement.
{"material": "amorphous SiO₂/largely crystalline HfO₂ with an oxide layer of Bi, at 10.9×10¹⁴ cations/cm²", "family": "thinner and thicker dipole layers between amorphous silica and largely crystalline hafnia", "design": {"dopant": "Bi", "codopant": null, "share": 50, "cations": 12}, "added_cations_1e14_per_cm2": {"Bi": 10.88}, "method": "Learned potentials made this structure. NEP89 quenched the two films, and PET-MAD relaxed them, and then, with every mass set to 25 u, melted the middle of the stack at 5000 K, held it at 3200 K for 4.5 ps, cooled it to 1400 K in 9 ps and then to 100 K, and relaxed it. r²SCAN at 500 eV (PAW, Γ point, dipole correction) then relaxed it for up to 12 steps, towards 0.12 eV/Å. Atoms tagged 0 stayed where the potentials put them, and those tagged 2 moved as one body. The undoped stacks' and crystalline oxides' values were calculated beforehand in the DFT code, with the same PAW files. A threshold shift is the vacuum step of a blank, which is the same stack with a layer of HfO₂, less this stack's. The blank's layer has as many cations as this one. What HSE06 adds to the blank is taken from a blank with eight. No cell was tested for whether bonds still join the silica to the hafnia.", "check_against_measurements": "At this dose the method failed its check. With La, Al and Y, mean shifts from the blank were 0.37 V off, where predicting no shift gives 0.29, though the three came out in the measured order. From the stack with no layer, which wasn't the check's zero, they were 0.20 V off. The measured values were interpolated or scaled from other doses, and the other elements and quantities are unchecked at this one. No measured shift was compared for Bi.", "limits": "There is no silicon channel, gate metal or fixed charge, and the layer was put at the interface by hand. The potentials have no explicit long-range electrostatics. PET-MAD's energies favour large dipoles more than r²SCAN's do, so it probably exaggerates differences between layers. The slab's free faces can set its gap. The melt's height is fixed by an assumed volume for each oxide, which the added thickness mostly repeats.", "note": "This is one small glass. Its step scatters from glass to glass by 0.6 to 1.2 V, depending on the layer, so only the mean of many is a prediction. A state's shares are as the DFT code divides it among the atoms, and another division would give other shares.", "zero_of_the_shifts": "The blank only adds HfO₂ to HfO₂, which should shift nothing, yet its vacuum step lies 0.41 ± 0.05 V from that of the stack with no layer, for an unknown cause. So the zero of these shifts is unsure by about that much, and those from the blank were mostly more negative than the measured ones.", "threshold_shift_of_all_cells_V": {"mean": -0.987, "standard_error": 0.062, "cells": 127, "mean_from_the_stack_with_no_layer": -0.577}, "r2SCAN": {"vacuum_step_hafnia_less_silica_eV": -1.241, "slab_gap_eV": 3.274, "highest_filled_state_shares": {"Si": 0.0, "O": 0.81, "Hf": 0.04, "Bi": 0.15}, "lowest_empty_state_shares": {"Si": 0.0, "O": 0.42, "Hf": 0.02, "Bi": 0.56}, "threshold_shift_V": -0.262, "largest_force_left_eV_per_angstrom": 0.053, "dopants": {"Bi": {"effective_coordination_number": 3.78, "oxygen_bond_angstrom": 2.187, "share_of_its_oxygens_on_Si": 0.18, "share_of_its_oxygens_on_Hf": 0.5}}, "Si_O_Si_bridges": 46, "oxygens_on_one_Si": 5, "O_O_bonds": 0}, "structure_from_the_learned_potentials": {"cell_angstrom": [10.5, 10.5, 31.0], "elements": "Si O O Si O O Si O O O O O O O O O O O Si Si O Si O O O O Si Si O O Si O O Si Si O Si O Si Si O O O O Si Si O O O O O O O Si Si O O O Si Si Si O O Si O O O Si O O O Si O O O O Hf O O O O Hf O O O O Hf O O O O O O Hf O Hf O O Hf O O O O Hf Hf Hf Hf Hf O Hf Hf Hf Hf O Hf Hf Hf O Hf O O O O Hf O Hf O O O O O O O O O O Hf O O Hf O Hf O O Bi O O O O O Bi Bi O O O O O O Bi Bi O Bi O Bi Bi Bi Bi Bi O Bi O O O O", "tags": "001001101000110110010000100110111011001001111000011011011100100101110101111211211112112222121222212212221121211121221122111221112212122211222112111111111111111111111111111111", "positions_angstrom": [[9.808, 4.388, 5.993], [6.827, 3.411, 7.787], [0.136, 7.38, 11.673], [0.954, 9.727, 6.44], [6.502, 7.398, 5.444], [4.541, 6.86, 10.125], [2.99, 4.47, 9.178], [2.878, 5.903, 8.349], [8.676, 7.558, 9.762], [0.759, 0.532, 5.454], [5.803, 4.938, 5.996], [9.678, 7.114, 7.448], [6.638, 7.308, 11.64], [3.367, 1.587, 11.577], [9.866, 4.404, 7.608], [3.222, 8.507, 9.14], [0.084, 3.478, 12.546], [4.779, 7.23, 7.281], [6.358, 0.833, 6.428], [8.932, 10.497, 11.15], [8.28, 4.0, 5.598], [10.03, 7.358, 5.885], [0.396, 3.266, 5.5], [7.738, 0.859, 7.327], [6.476, 4.972, 10.017], [0.888, 8.255, 5.759], [6.811, 3.658, 6.19], [1.131, 8.696, 11.952], [2.062, 9.831, 11.06], [4.859, 0.7, 7.144], [0.039, 4.274, 9.04], [6.0, 9.021, 13.604], [6.476, 5.013, 12.742], [3.263, 0.778, 7.579], [5.866, 3.693, 9.148], [3.345, 4.216, 10.801], [3.914, 7.117, 8.624], [10.159, 9.804, 7.462], [4.245, 2.934, 11.38], [6.037, 6.415, 6.639], [4.265, 3.652, 8.606], [8.966, 1.513, 11.819], [5.583, 2.661, 10.436], [1.57, 3.756, 8.924], [6.284, 8.847, 12.005], [0.844, 1.93, 6.305], [7.196, 6.24, 7.798], [6.655, 10.052, 5.447], [10.175, 5.834, 5.318], [0.911, 1.643, 10.785], [0.11, 5.732, 9.72], [2.39, 1.992, 6.868], [2.588, 7.689, 11.78], [2.298, 0.856, 10.603], [7.415, 8.677, 5.841], [10.178, 9.722, 11.797], [9.66, 3.326, 10.015], [3.02, 0.942, 9.163], [9.21, 0.554, 7.974], [8.287, 7.394, 8.216], [10.164, 2.52, 11.332], [6.299, 2.237, 5.584], [8.869, 8.301, 5.197], [3.686, 8.223, 10.72], [10.222, 1.77, 7.505], [8.623, 5.652, 11.466], [4.57, 3.274, 12.933], [6.993, 5.733, 11.396], [7.6, 8.695, 7.484], [8.998, 0.276, 9.549], [2.43, 9.941, 7.108], [9.673, 6.608, 10.682], [9.599, 2.745, 21.422], [1.001, 8.178, 19.978], [6.176, 5.421, 22.074], [6.256, 9.004, 25.792], [6.043, 4.327, 20.242], [8.221, 0.303, 20.116], [2.758, 9.007, 25.794], [4.307, 8.228, 20.074], [9.816, 5.44, 22.007], [9.73, 9.41, 20.432], [1.284, 10.366, 15.968], [4.503, 6.602, 23.789], [8.532, 3.806, 15.198], [6.294, 7.887, 21.79], [4.501, 2.604, 25.365], [9.754, 6.565, 25.75], [1.005, 9.326, 23.98], [2.755, 3.752, 25.803], [2.309, 7.375, 17.433], [6.252, 1.311, 25.736], [2.776, 5.46, 22.191], [2.755, 10.441, 24.26], [0.997, 1.356, 23.78], [6.257, 10.442, 24.263], [4.501, 1.351, 23.78], [1.161, 2.997, 20.007], [9.756, 10.446, 24.266], [9.756, 9.009, 25.798], [4.369, 5.505, 20.146], [4.506, 9.324, 23.974], [8.005, 1.355, 23.784], [4.506, 7.858, 25.37], [0.941, 1.666, 21.652], [9.969, 4.342, 20.027], [1.002, 2.604, 25.37], [2.756, 4.177, 20.605], [6.25, 3.752, 25.793], [0.997, 6.852, 21.687], [8.069, 6.708, 21.603], [0.399, 7.585, 17.911], [8.008, 7.858, 25.371], [9.787, 7.98, 21.928], [6.253, 5.192, 24.269], [2.754, 5.193, 24.276], [4.45, 6.895, 21.662], [2.874, 4.383, 14.93], [1.006, 7.86, 25.375], [9.753, 1.313, 25.741], [9.109, 3.368, 18.46], [4.338, 2.971, 19.99], [8.216, 8.033, 20.004], [9.755, 5.195, 24.277], [8.008, 6.604, 23.788], [8.041, 1.475, 21.692], [5.586, 4.32, 15.195], [6.235, 0.223, 22.098], [8.006, 4.078, 23.983], [8.009, 9.327, 23.978], [4.748, 9.656, 16.528], [2.755, 6.565, 25.746], [3.231, 2.41, 16.915], [2.751, 1.31, 25.731], [1.004, 4.079, 23.988], [6.258, 6.562, 25.741], [2.726, 9.459, 20.436], [10.114, 9.492, 18.262], [4.5, 4.075, 23.978], [8.003, 2.606, 25.37], [9.752, 3.755, 25.802], [4.515, 1.614, 21.652], [2.748, 2.732, 22.017], [1.001, 6.606, 23.792], [4.443, 0.982, 17.945], [7.952, 5.166, 20.191], [6.098, 1.341, 15.242], [4.365, 0.328, 20.156], [1.304, 8.87, 13.592], [2.744, 0.212, 22.093], [0.772, 0.804, 17.883], [4.257, 4.82, 16.84], [0.921, 0.264, 20.221], [9.929, 5.924, 18.375], [7.496, 9.835, 11.557], [2.666, 10.377, 18.336], [6.416, 2.68, 21.383], [6.164, 4.329, 18.168], [6.313, 9.32, 20.228], [4.403, 5.412, 13.616], [0.692, 2.617, 15.276], [6.556, 9.862, 15.425], [9.778, 0.227, 22.166], [2.699, 2.231, 14.845], [10.277, 9.486, 14.823], [8.178, 4.827, 17.342], [10.469, 4.355, 14.431], [3.112, 8.334, 15.781], [4.874, 9.202, 11.273], [6.848, 3.017, 13.987], [1.221, 5.5, 20.163], [2.683, 8.006, 21.947], [4.477, 6.647, 15.634], [10.325, 7.77, 15.996]]}, "structure_after_r2SCAN": {"cell_angstrom": [10.5, 10.5, 31.0], "elements": "Si O O Si O O Si O O O O O O O O O O O Si Si O Si O O O O Si Si O O Si O O Si Si O Si O Si Si O O O O Si Si O O O O O O O Si Si O O O Si Si Si O O Si O O O Si O O O Si O O O O Hf O O O O Hf O O O O Hf O O O O O O Hf O Hf O O Hf O O O O Hf Hf Hf Hf Hf O Hf Hf Hf Hf O Hf Hf Hf O Hf O O O O Hf O Hf O O O O O O O O O O Hf O O Hf O Hf O O Bi O O O O O Bi Bi O O O O O O Bi Bi O Bi O Bi Bi Bi Bi Bi O Bi O O O O", "tags": "001001101000110110010000100110111011001001111000011011011100100101110101111211211112112222121222212212221121211121221122111221112212122211222112111111111111111111111111111111", "positions_angstrom": [[9.808, 4.388, 5.993], [6.827, 3.411, 7.787], [0.167, 7.373, 11.64], [0.954, 9.727, 6.44], [6.502, 7.398, 5.444], [4.532, 6.844, 10.128], [2.984, 4.462, 9.164], [2.878, 5.903, 8.349], [8.693, 7.557, 9.755], [0.759, 0.532, 5.454], [5.803, 4.938, 5.996], [9.678, 7.114, 7.448], [6.671, 7.326, 11.592], [3.378, 1.56, 11.552], [9.866, 4.404, 7.608], [3.239, 8.512, 9.137], [0.168, 3.47, 12.515], [4.779, 7.23, 7.281], [6.358, 0.833, 6.428], [8.916, 10.516, 11.131], [8.28, 4.0, 5.598], [10.03, 7.358, 5.885], [0.396, 3.266, 5.5], [7.738, 0.859, 7.327], [6.492, 4.972, 9.993], [0.888, 8.255, 5.759], [6.811, 3.658, 6.19], [1.138, 8.7, 11.91], [2.049, 9.819, 11.005], [4.859, 0.7, 7.144], [0.048, 4.267, 9.03], [6.038, 9.011, 13.597], [6.467, 5.027, 12.694], [3.263, 0.778, 7.579], [5.871, 3.695, 9.141], [3.329, 4.192, 10.783], [3.914, 7.117, 8.624], [10.159, 9.804, 7.462], [4.253, 2.909, 11.341], [6.037, 6.415, 6.639], [4.265, 3.652, 8.606], [8.998, 1.52, 11.814], [5.592, 2.644, 10.403], [1.573, 3.744, 8.894], [6.302, 8.85, 12.004], [0.844, 1.93, 6.305], [7.196, 6.24, 7.798], [6.655, 10.052, 5.447], [10.175, 5.834, 5.318], [0.92, 1.635, 10.753], [0.132, 5.724, 9.709], [2.39, 1.992, 6.868], [2.61, 7.707, 11.788], [2.302, 0.846, 10.578], [7.415, 8.677, 5.841], [10.162, 9.711, 11.74], [9.664, 3.324, 10.001], [3.041, 0.945, 9.155], [9.21, 0.554, 7.974], [8.287, 7.394, 8.216], [10.189, 2.528, 11.313], [6.299, 2.237, 5.584], [8.869, 8.301, 5.197], [3.707, 8.222, 10.713], [10.222, 1.77, 7.505], [8.646, 5.652, 11.457], [4.574, 3.282, 12.874], [7.01, 5.743, 11.372], [7.6, 8.695, 7.484], [8.98, 0.289, 9.538], [2.43, 9.941, 7.108], [9.69, 6.603, 10.661], [9.495, 3.389, 21.082], [0.903, 8.807, 19.626], [6.058, 6.083, 21.726], [6.152, 9.652, 25.423], [5.938, 4.983, 19.939], [8.134, 0.953, 19.745], [2.654, 9.655, 25.425], [4.234, 8.903, 19.748], [9.71, 6.09, 21.64], [9.638, 10.064, 20.055], [1.256, 10.783, 15.586], [4.398, 7.25, 23.42], [8.415, 4.207, 15.049], [6.212, 8.548, 21.432], [4.397, 3.252, 24.997], [9.65, 7.214, 25.382], [0.9, 9.974, 23.611], [2.65, 4.4, 25.434], [2.149, 7.716, 17.06], [6.148, 1.959, 25.367], [2.664, 6.12, 21.827], [2.651, 11.089, 23.891], [0.892, 2.004, 23.412], [6.152, 11.09, 23.894], [4.396, 1.999, 23.411], [1.051, 3.652, 19.653], [9.652, 11.094, 23.897], [9.652, 9.657, 25.429], [4.269, 6.182, 19.791], [4.401, 9.972, 23.606], [7.901, 2.003, 23.415], [4.402, 8.506, 25.001], [0.845, 2.311, 21.282], [9.855, 4.972, 19.676], [0.898, 3.252, 25.002], [2.644, 4.836, 20.257], [6.145, 4.4, 25.424], [0.895, 7.498, 21.328], [7.972, 7.37, 21.243], [0.307, 8.102, 17.635], [7.903, 8.506, 25.002], [9.685, 8.638, 21.564], [6.148, 5.84, 23.9], [2.649, 5.841, 23.907], [4.35, 7.555, 21.306], [2.576, 4.578, 14.489], [0.901, 8.508, 25.006], [9.648, 1.961, 25.372], [8.917, 3.983, 18.164], [4.247, 3.668, 19.691], [8.119, 8.69, 19.632], [9.65, 5.844, 23.908], [7.904, 7.252, 23.419], [7.949, 2.125, 21.328], [5.38, 4.387, 15.074], [6.125, 0.866, 21.711], [7.901, 4.726, 23.614], [7.904, 9.975, 23.609], [4.788, 9.673, 16.398], [2.651, 7.213, 25.378], [3.173, 2.589, 16.477], [2.646, 1.958, 25.362], [0.9, 4.727, 23.619], [6.154, 7.21, 25.372], [2.622, 10.098, 20.085], [10.024, 10.067, 17.893], [4.396, 4.723, 23.609], [7.898, 3.254, 25.001], [9.648, 4.403, 25.434], [4.397, 2.267, 21.272], [2.629, 3.389, 21.662], [0.896, 7.255, 23.424], [4.421, 1.182, 17.468], [7.825, 5.837, 19.846], [6.17, 1.333, 15.249], [4.204, 1.013, 19.762], [1.262, 8.946, 13.535], [2.643, 0.87, 21.736], [0.762, 1.311, 17.472], [4.147, 5.009, 16.702], [0.848, 0.907, 19.847], [9.791, 6.472, 18.046], [7.49, 9.863, 11.548], [2.58, 10.695, 17.942], [6.33, 3.328, 21.039], [6.018, 4.934, 17.846], [6.232, 9.976, 19.866], [4.26, 5.481, 13.425], [0.523, 2.928, 15.243], [6.652, 9.858, 15.418], [9.683, 0.871, 21.793], [2.426, 2.418, 14.485], [10.2, 9.861, 14.537], [8.043, 5.424, 16.991], [10.425, 4.633, 14.263], [3.128, 8.544, 15.451], [4.884, 9.198, 11.272], [6.783, 3.143, 13.983], [1.11, 6.166, 19.79], [2.575, 8.657, 21.596], [4.322, 6.75, 15.387], [10.074, 8.224, 15.774]]}, "run_times": ["melt and quench of 2 cells with the learned potential PET-MAD, 64 runs (174 atoms): 2,103 to 5,799 s each on 4 vCPUs (AMD EPYC, Intel Xeon).", "r²SCAN relaxation, 127 runs (174 atoms): 125 to 728 s each on 16 vCPUs (AMD EPYC, Intel Xeon).", "HSE06 single point, 4 runs (174 atoms): 515 to 901 s each on 16 vCPUs (AMD EPYC)."]}